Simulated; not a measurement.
{"formula": "Co3NiSb12", "space_group": "R-3", "property": "electric field gradients and quadrupole couplings", "method": {"name": "r²SCAN", "program": "our DFT code", "known_error": "In our tests on 74 crystals, none a known magnet or with a U, 83 quadrupole couplings lay typically 10% from the measured ones, but small ones can be far off, and in four salts with nearly degenerate d orbitals Fe's Mössbauer splittings were mostly 1.6 to 3 times too large."}, "notes": ["The gradients are for atoms at rest. Vzz is the tensor's principal value of largest size. A coupling is the size of eQVzz/h, for the isotope's tabulated quadrupole moment Q (Stone, IAEA, INDC(NDS)-0833, 2021). A site's number counts its element's sites in the structure's order.", "Spin–orbit coupling is left out, which can move the gradients at and beside Sb. In our tests it moved some heavy elements' by next to nothing, and Bi's in Bi₂Se₃ by over half.", "The gradient at Ni is less sure than the known error says. In our repeats of gradients over 0.3 × 10²¹ V/m² that passed our other checks, our DFT code's and VASP's sizes differed by over a quarter at 17 of 48 sites of Ni and 12 of 44 of Ir, against 4% of all others.", "The gradients are those of the magnetic state, whose order, uneven filling of the orbitals or slight distortion can give a site a gradient or an asymmetry that the structure's symmetry forbids. Where it makes a site's atoms differ, the largest is given. An NQR line leaves out the hyperfine field of that order, which would split it.", "The remaining notes are on the crystal's structure and ground state.", "r²SCAN puts the magnetic metals Cr, Fe and Co too low in energy beside many of their compounds, so one that has been made can seem unstable, most of all where that element is among its competing phases."], "caution": "Some of these results are doubtful; see the notes after them.", "values": {"sites": {"Co": {"Vzz_1e21_V_per_m2": -1.81, "asymmetry": 0.35, "isotope": "59Co", "quadrupole_coupling_size_MHz": 18.4, "highest_NQR_line_MHz": 3.9}, "Ni": {"Vzz_1e21_V_per_m2": -1.66, "asymmetry": 0.0, "isotope": "61Ni", "quadrupole_coupling_size_MHz": 6.49, "highest_NQR_line_MHz": 3.24}, "Sb1": {"Vzz_1e21_V_per_m2": -13.7, "asymmetry": 0.58, "Vzz_axis": "at 13° to its shortest bond (to Co)", "isotope": "121Sb", "quadrupole_coupling_size_MHz": 180, "highest_NQR_line_MHz": 51.1}, "Sb2": {"Vzz_1e21_V_per_m2": -17.9, "asymmetry": 0.65, "Vzz_axis": "at 26° to its shortest bond (to Co)", "isotope": "121Sb", "quadrupole_coupling_size_MHz": 234, "highest_NQR_line_MHz": 65.7}}}, "structure": {"cell": {"a": 12.864, "c": 7.864}, "sites": [["Co", "9d", 0.5, 0, 0.5], ["Ni", "3b", 0, 0, 0.5], ["Sb", "18f", 0.0057, 0.1723, 0.328], ["Sb", "18f", 0.0583, 0.6086, 0.783]], "relaxed_in": "r²SCAN", "starting_structure": "a calculated one from the Materials Project"}, "ground_state": {"method": "r²SCAN", "program": "our DFT code", "energy_above_hull_meV_per_atom": 11, "magnetic_order": "ferromagnetic", "kind_of_order_is_decided_in_this_method": false}, "notes_on_the_results": {"notes": ["By Löwdin's projections, Sb1's p orbital along the axis of Vzz holds 1.19 electrons, and the two across it 1.06 each on average; Sb2's p orbital along the axis of Vzz holds 1.21 electrons, and the two across it 1.05 each on average. These counts move charge from anions to cations, so they compare only between sites with like neighbours, and to about 0.03 electron. In our tests an imbalance of under 0.2 electron followed the gradient poorly.", "At Co and Ni, a coarser mesh of k-points may change the gradient by up to a quarter, or by 0.04 × 10²¹ V/m² where it is small.", "The remaining notes are on the crystal's structure and ground state.", "The magnetic order is undecided, since the lowest states are too close to rank with confidence. DFT often gives a metal weak moments that the real one lacks, so this one's may not be real."]}, "run_times": {"this_property": ["Our DFT code, r²SCAN single point with electric field gradients, 2 runs (16 atoms, spin-polarised): 69 s (256 k-points) and 2.2 min (8×8×8 k-mesh) on 16 vCPUs (AMD EPYC).", "Our DFT code, r²SCAN single point (16 atoms, 256 k-points, spin-polarised): 93 s on 16 vCPUs (AMD EPYC).", "Together these used 79 vCPU-minutes."]}}